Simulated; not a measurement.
{"formula": "CdZnTe2", "space_group": "R3m", "property": "point defect", "of": {"defect": "Te vacancy", "site": ["Te", "3a", 0, 0, 0.6176]}, "method": {"name": "r²SCAN+rVV10 supercell at one k-point, searched from several starting structures in PBEsol, corrected for its size, and set against HSE06's band edges", "program": "VASP 6.6.1, with our DFT code for the band edges and the permittivity, and pydefect 0.10.1 for the correction", "known_error": "Seven anion vacancies' levels were 0.6 eV from measured ones on average; formation energies were 0.5 eV off for Schottky and Frenkel pairs, nearly all in halides, and a like calculation of neutral oxygen vacancies was 0.8 eV off."}, "notes": ["Charges from +2 to −4 were calculated, in a supercell of 48 atoms whose images lie 11.8 Å apart. There, at one mean-value k-point, away from Γ, VASP relaxed 22 defect structures with PBEsol, and then, with r²SCAN+rVV10, the best at each charge that the defect held. A relaxation stops, often at its first step in the second functional, once it is predicted to gain under 4 meV more in the first or 8 meV in the second, and that gain is counted. One that runs out of steps may have up to 50 meV left. The size correction (after Kumagai and Oba) uses a static permittivity of 10.5 to 10.7 by axis. Of two sites it is on the one that is lowest at a charge of +2, by 0.12 eV in PBEsol. Its other charges were started only there, and on another site its levels may differ.", "The remaining notes are on the crystal's structure and ground state.", "The gap in r²SCAN+rVV10 is typically 20 to 30% too narrow, by our tests.", "With spin–orbit coupling a gap in r²SCAN+rVV10 is usually too narrow, so it needn't be nearer the real one than the gap without."], "caution": "Some of these results are doubtful; see the notes after them.", "values": {"host_band_gap_eV": 1.69, "stable_charges": [2, 0, -2], "transition_levels": [{"charges": "+2/0", "above_valence_band_eV": 0.32, "below_conduction_band_eV": 1.37}, {"charges": "0/-2", "above_valence_band_eV": 1.53, "below_conduction_band_eV": 0.16}], "formation_energy_with_fermi_level_at_valence_band_top_eV": {"+2": 0.51, "0": 1.14, "-1": 2.82, "-2": 4.19, "-3": 6.79}, "formation_energy_with_fermi_level_in_mid_gap_eV": 1.14, "growth_for_these_energies": {"favours_the_defect": "most", "chemical_potentials_from_elements_at_0_K_eV": {"Te": -1.03}, "in_equilibrium_with": ["the phases into which the crystal would decompose, in its place", "elemental Cd", "solid CdTe from the Materials Project"]}, "opposite_growth": {"chemical_potentials_from_elements_at_0_K_eV": {"Te": 0.0}, "in_equilibrium_with": ["the phases into which the crystal would decompose, in its place", "elemental Te"], "adds_to_formation_energy_eV": 1.03}, "capture_of_a_carrier": {"charge_before": -2, "captures": "hole", "zero_phonon_line_eV": 1.38, "relaxation_energy_eV": 0.17, "mean_phonon_energy_meV": 17, "huang_rhys_factor": null, "classical_barrier_to_nonradiative_capture_eV": 2.15, "emission_peak_if_radiative_eV": 1.21, "emission_width_at_300_K_eV": 0.22}}, "structure": {"cell": {"a": 4.446, "c": 21.933}, "sites": [["Cd", "3a", 0, 0, 0], ["Zn", "3a", 0, 0, 0.4977], ["Te", "3a", 0, 0, 0.128], ["Te", "3a", 0, 0, 0.6176]], "relaxed_in": "r²SCAN+rVV10", "starting_structure": "a calculated one from the Alexandria database"}, "ground_state": {"method": "r²SCAN+rVV10", "program": "our DFT code", "energy_above_hull_meV_per_atom": 21, "magnetic_order": "none"}, "notes_on_the_results": {"notes": ["Aligned by the mean electrostatic potential, HSE06's valence-band top lies 0.23 eV below r²SCAN+rVV10's, and its conduction-band bottom 0.22 eV above r²SCAN+rVV10's, whose gap is 1.23 eV with the supercell's settings. These values leave out spin–orbit coupling, which narrows the ground state's gap by 0.27 eV. Unless it is said below, a deep level stays put while those edges move, so its depth changes by that edge's shift.", "The level (+2/0) takes more than one electron at once (negative U), and there the charge +1 lies 1.05 eV higher with its electron self-trapped (and its self-interaction taken out). The level (0/−2) takes more than one electron at once (negative U), and there the charge −1 lies 0.15 eV higher.", "At a charge of +2, its nearest Zn (at first 2.63 Å away) moves about 0.6 Å outwards, and its 3 nearest Cd (at first 2.78 Å away) move about 0.55 Å outwards. At a charge of 0, its nearest Zn (at first 2.63 Å away) moves about 0.6 Å outwards, and its 3 nearest Cd (at first 2.78 Å away) move about 0.75 Å inwards. At a charge of −2, one Cd atom nearby moves 1.7 Å towards the site, and then has 1 Zn at 2.62 Å, 2 Te at 3.02 to 3.06 Å and 2 Cd at 3.11 to 3.27 Å, while one other Cd atom moves 0.9 Å towards the site.", "These energies put the crystal 21 meV per atom above its competing phases of other formulas, which is within the functional's error, so it is taken as level with them, which narrows the chemical potentials' range or fixes them.", "At a charge of −2 the defect can capture a hole from the valence-band top, which frees 1.38 eV. The atoms then move, by 15.9 amu^½ Å in mass-weighted distance, and give 0.17 eV to phonons, so the emission peaks at 1.21 eV. Of that relaxation, 0.06 eV is the correction for the cell's size, mostly for the ions' polarisation beyond it. The motion and its forces are only those within the cell. By the forces that set off that motion, the phonons' mean energy is 17 meV, and so the Huang–Rhys factor is 10.0. That makes the band 0.13 eV wide at half its height in the cold, and 0.22 eV at 300 K. The two states' parabolas cross 2.1 eV up, which is the classical barrier to capture without light. Any error in HSE06's gap passes into these energies. This capture is at the level (−1/−2), 1.38 eV above the valence-band top and 0.31 eV below the conduction-band bottom. That isn't among the levels above, since the state at a charge of −1 misses being stable by 0.15 eV where it comes nearest. In that state, with one unpaired electron and 46% of the atoms' spin on two Cd, one Cd atom nearby moves 1.0 Å towards the site, and then has 2 Cd at 2.86 Å and 3 Te at 2.98 Å, while 2 other Cd atoms move 0.8 Å towards the site. Stiff modes rule the phonons' mean energy, and far softer ones the atoms' motion, so that Huang–Rhys factor can't be trusted. In our tests in GaN, this method's emission peaks were 0.15 to 0.9 eV too low.", "That near the conduction-band bottom, and at so high a charge, (0/−2) may not lie in the gap at all, given the error of the correction for the cell's size.", "With the Fermi level at the valence-band top, the formation energy is 1.88 eV at a charge of +1 and 9.16 eV at −4. By these runs those charges are never stable, and in a larger cell the defect may not keep −4.", "At a charge of −3, where it isn't stable, the last carriers may be the band's own, which only so small a cell holds near the defect. The size correction reaches 1.9 eV, so the energy at a charge of −3 is less sure. The level (0/−2) lies inside r²SCAN's own conduction band, and would leave the gap if it moved with that edge to HSE06's. Only the nearest neighbours are listed, so longer bonds may be left out.", "The remaining notes are on the crystal's structure and ground state.", "Another structure of this formula, one from the Materials Project in space group I-42d, lies 18 meV per atom below the crystal."]}, "run_times": {"this_property": ["Our DFT code, r²SCAN single point, 2 runs (4 atoms): 6 s (108 k-points) and 7 s (338 k-points) on 4 vCPUs (AMD EPYC).", "Our DFT code, r²SCAN single point with band energies, 3 runs (4 atoms): from 4 s (108 k-points, bands at 3 k-points) to 15 s (196 k-points, bands at 4 k-points) on 4 vCPUs (AMD EPYC), summing to 27 s.", "Our DFT code, HSE06 single point (4 atoms, 108 k-points): 17 s on 16 vCPUs (AMD EPYC).", "Our DFT code, r²SCAN DFPT Γ-point phonons, permittivity and Born charges with their ground state (4 atoms, 196 k-points, 784-point k-mesh for the density and further k-points of its own for the field's response): 33 s on 16 vCPUs (AMD EPYC).", "pydefect, finite-size charge corrections, 28 runs: 1 to 5 s each on 4 vCPUs, summing to 66 s.", "Its runs, timed or not, include those on the perfect crystal, and any on an element, but not those behind its hull of competing phases."]}}